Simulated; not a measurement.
{"formula": "Y2Pd4GaSi3", "space_group": "P-4m2", "property": "orbital make-up of the electronic states", "method": {"name": "r²SCAN, with Löwdin's projections of the states", "program": "our DFT code", "known_error": "In our tests on 61 crystals, our DFT code and VASP agreed within 0.05 eV on a centre and 1 point on a share nine times in ten, but another choice of orbitals often changes a share by 10 to 60% of itself, and typically moves a centre by 0.1 eV, or by 0.3 for an early metal's d and 0.7 for a metal's p."}, "notes": ["Our DFT code projects the states on free atoms' orbitals, made orthogonal by Löwdin's method, and our own script averages over energy, so counts and shares are approximate.", "A shell's centre is the mean energy of the middle 80% of its filled states, over all its element's atoms, and its marks are the means around their 10% and 90% points. Its count includes its share of the bonds, so a formally empty shell has one too.", "Energies are from the Fermi level, and states are counted down to −12 eV, or −17 for Y 4d, Ga 4s, Ga 4p and Si 3p. A shell may have gaps between its marks, so its centre is a mean and needn't be a level. Weight in a distant band can pull a mark far out, and the centre too.", "Densities of states are of both spins, and are converged to about 5%, except beside narrow peaks and in dips. Those at the Fermi level are averaged over about 0.1 eV, so beside a steep edge they take in its tail.", "The rest of the states lies in shells that aren't named, such as most elements' outer s, or in no orbital, as between the atoms. Most metals' empty p shells aren't projected on, so their neighbours' counts and shares take in part of that weight.", "The d shell of Y is wide enough to take in part of the neighbours' states, so its weight in the filled states and at the Fermi level can be too high."], "values": {"filled_shells": {"Y 4d": {"electrons_per_atom": 2.0, "centre_eV": -2.52, "lower_mark_eV": -7.4, "upper_mark_eV": -0.3}, "Pd 4d": {"electrons_per_atom": 9.2, "centre_eV": -4.09, "lower_mark_eV": -5.7, "upper_mark_eV": -2.3}, "Ga 4s": {"electrons_per_atom": 1.1, "centre_eV": -7.07, "lower_mark_eV": -10.0, "upper_mark_eV": -2.0}, "Ga 4p": {"electrons_per_atom": 2.3, "centre_eV": -3.48, "lower_mark_eV": -8.2, "upper_mark_eV": -0.6}, "Si 3p": {"electrons_per_atom": 2.9, "centre_eV": -3.5, "lower_mark_eV": -6.0, "upper_mark_eV": -0.6}}, "states_at_the_fermi_level_per_eV_per_atom": 0.47, "mean_states_per_eV_per_atom_in_ranges_from_the_fermi_level": {"−1.5 to 0 eV": 0.5, "−0.3 to 0 eV": 0.44, "0 to 0.3 eV": 0.44, "0 to 1.5 eV": 0.37}, "shares_at_the_fermi_level_percent": {"Y 4d": 32, "Si 3p": 28, "Pd 4d": 23, "Ga 4p": 8, "Ga 4s": 1, "the rest": 8}, "states_at_the_fermi_level_per_eV_per_atom_of_its_element": {"Y 4d": 0.73, "Pd 4d": 0.27, "Ga 4s": 0.035, "Ga 4p": 0.37, "Si 3p": 0.43}}, "structure": {"cell": {"a": 4.145, "c": 10.101}, "sites": [["Y", "2g", 0, 0.5, 0.2503], ["Pd", "1a", 0, 0, 0], ["Pd", "1b", 0.5, 0.5, 0], ["Pd", "2g", 0, 0.5, 0.635], ["Ga", "1c", 0.5, 0.5, 0.5], ["Si", "1d", 0, 0, 0.5], ["Si", "2g", 0, 0.5, 0.8692]], "relaxed_in": "r²SCAN", "starting_structure": "a calculated one from the Alexandria database"}, "ground_state": {"method": "r²SCAN", "program": "our DFT code", "energy_above_hull_meV_per_atom": 21, "magnetic_order": "none"}, "notes_on_the_results": {"notes": ["Within 1.5 eV of the Fermi level the density of states, per eV and atom and averaged over about 0.1 eV, is highest (0.64) at −0.50 eV. Within 1.5 eV of the Fermi level it is lowest (0.30) at +0.90 eV."]}, "run_times": {"this_property": ["Our DFT code, r²SCAN single point with density of states (10 atoms, 324 k-points, 1,792-point k-mesh for the density of states): 24 s on 16 vCPUs (AMD EPYC)."]}}